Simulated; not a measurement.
{"formula": "Mg3Ni2In4", "space_group": "C2/m", "property": "Bader charges", "method": {"name": "r²SCAN, with Bader's analysis of the density", "program": "our DFT code", "known_error": "In our tests on over 100 crystals, our DFT code's and VASP's mean charges of an element differed by 0.01 e in the median, and by about 0.3 e at most, in perchlorates, where our DFT code's match a calculation with all the electrons."}, "notes": ["Sites are numbered by element in the order of the structure's list, and are given only where an element's atoms differ by 0.05 e or more.", "A Bader charge is not an oxidation state: in a salt it's usually smaller, and in an alloy it also counts how the atoms share the space.", "Our own script averages the atoms' charges, and gives any maximum of the density on a bond between two like atoms of a non-metal or metalloid to those atoms.", "Electrons between the atoms, as in an electride, count as an atom's unless the density has a maximum there."], "values": {"mean_charges_e": {"Mg": 1.48, "Ni": -0.9, "In": -0.66}, "charges_of_unlike_sites_e": {"Mg1": 1.41, "Mg2": 1.51, "In1": -0.56, "In2": -0.76}, "mean_basin_volumes_Å3": {"Mg": 7.9, "Ni": 18.8, "In": 29.7}}, "structure": {"cell": {"a": 10.382, "b": 4.264, "c": 8.136, "beta": 89.76}, "sites": [["Mg", "2a", 0, 0, 0], ["Mg", "4i", 0.383, 0, 0.2987], ["Ni", "4i", 0.2611, 0, 0.5869], ["In", "4i", 0.0924, 0, 0.3577], ["In", "4i", 0.3095, 0, 0.8956]], "relaxed_in": "r²SCAN", "starting_structure": "a calculated one from the Alexandria database"}, "ground_state": {"method": "r²SCAN", "program": "our DFT code", "energy_above_hull_meV_per_atom": 77, "magnetic_order": "none"}, "run_times": {"this_property": ["Our DFT code, r²SCAN single point with Bader charges (9 atoms, 480 k-points): 20 s on 16 vCPUs (AMD EPYC)."]}}